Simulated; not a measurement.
{"formula": "Ca3C3S", "space_group": "Cm", "property": "Bader charges", "method": {"name": "r²SCAN, with Bader's analysis of the density", "program": "our DFT code", "known_error": "In our tests on over 100 crystals, our DFT code's and VASP's mean charges of an element differed by 0.01 e in the median, and by about 0.3 e at most, in perchlorates, where our DFT code's match a calculation with all the electrons."}, "notes": ["Sites are numbered by element in the order of the structure's list, and are given only where an element's atoms differ by 0.05 e or more.", "A Bader charge is not an oxidation state: in a salt it's usually smaller, and in an alloy it also counts how the atoms share the space.", "Our own script averages the atoms' charges, and gives any maximum of the density on a bond between two like atoms of a non-metal or metalloid to those atoms.", "The remaining notes are on the crystal's structure and ground state.", "The gap in r²SCAN is typically 20 to 30% too narrow, by our tests."], "values": {"mean_charges_e": {"Ca": 1.47, "C": -0.96, "S": -1.52}, "charges_of_unlike_sites_e": {"C1": -0.94, "C2": -1.1, "C3": -0.85}, "mean_basin_volumes_Å3": {"Ca": 13.3, "C": 17.0, "S": 31.3}}, "structure": {"cell": {"a": 5.466, "b": 5.386, "c": 8.433, "beta": 99.84}, "sites": [["Ca", "2a", 0, 0, 0], ["Ca", "2a", 0.156, 0, 0.6635], ["Ca", "2a", 0.5608, 0, 0.2959], ["C", "2a", 0.4798, 0, 0.9885], ["C", "2a", 0.5718, 0, 0.8511], ["C", "2a", 0.6781, 0, 0.7202], ["S", "2a", 0.071, 0, 0.3353]], "relaxed_in": "r²SCAN", "starting_structure": "a calculated one from the Open Quantum Materials Database"}, "ground_state": {"method": "r²SCAN", "program": "our DFT code", "energy_above_hull_meV_per_atom": 79, "magnetic_order": "none"}, "run_times": {"this_property": ["Our DFT code, r²SCAN single point with Bader charges (7 atoms, 384 k-points): 19 s on 4 vCPUs (AMD EPYC)."]}}